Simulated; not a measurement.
{"formula": "YCr2Mn10", "space_group": "Cmcm", "property": "electric field gradients and quadrupole couplings", "method": {"name": "r²SCAN", "program": "dft", "known_error": "In our tests on 74 crystals, none a known magnet or with a U, 83 quadrupole couplings lay typically 10% from the measured ones, but small ones can be far off, and in four salts with nearly degenerate d orbitals Fe's Mössbauer splittings were mostly 1.6 to 3 times too large."}, "notes": ["The gradients are for atoms at rest. Vzz is the tensor's principal value of largest size. A coupling is the size of eQVzz/h, for the isotope's tabulated quadrupole moment Q (Stone, IAEA, INDC(NDS)-0833, 2021). A site's number counts its element's sites in the structure's order.", "The gradients are those of the magnetic state, whose order, uneven filling of the orbitals or slight distortion can give a site a gradient or an asymmetry that the structure's symmetry forbids. Where it makes a site's atoms differ, the largest is given. An NQR line leaves out the hyperfine field of that order, which would split it.", "The remaining notes are on the crystal's structure and ground state.", "r²SCAN puts the magnetic metals Cr, Fe and Co too low in energy beside many of their compounds, so one that has been made can seem unstable, most of all where that element is among its competing phases.", "r²SCAN can give a metal moments that are too large, or that the real one lacks, and can choose the wrong order.", "r²SCAN's large moments on Mn made several metals' volumes over 5% too large in our tests."], "caution": "Some of these results are doubtful; see the notes after them.", "structure": {"cell": {"a": 8.922, "b": 10.347, "c": 9.093}, "sites": [["Y", "4c", 0, 0.1205, 0.25], ["Cr", "8d", 0.25, 0.25, 0], ["Mn", "8e", 0.2262, 0, 0], ["Mn", "8f", 0, 0.163, 0.6023], ["Mn", "8f", 0, 0.385, 0.0807], ["Mn", "8g", 0.1519, 0.6381, 0.25], ["Mn", "8g", 0.2444, 0.3925, 0.25]], "relaxed_in": "r²SCAN", "starting_structure": "a calculated one from the Alexandria database"}, "values": {"sites": {"Y": {"Vzz_1e21_V_per_m2": 1.08, "asymmetry": 0.03}, "Cr": {"Vzz_1e21_V_per_m2": 1.93, "asymmetry": 0.47, "isotope": "53Cr", "quadrupole_coupling_size_MHz": 6.99, "highest_NQR_line_MHz": 3.62}, "Mn1": {"Vzz_1e21_V_per_m2": -3.19, "asymmetry": 0.22, "Vzz_axis": "at 35° to its shortest bond (to Mn)", "isotope": "55Mn", "quadrupole_coupling_size_MHz": 25.5, "highest_NQR_line_MHz": 7.57}, "Mn2": {"Vzz_1e21_V_per_m2": -2.76, "asymmetry": 0.43, "Vzz_axis": "along a", "isotope": "55Mn", "quadrupole_coupling_size_MHz": 22.0, "highest_NQR_line_MHz": 6.38}, "Mn3": {"Vzz_1e21_V_per_m2": -2.58, "asymmetry": 0.5, "Vzz_axis": "along a", "isotope": "55Mn", "quadrupole_coupling_size_MHz": 20.6, "highest_NQR_line_MHz": 5.92}, "Mn4": {"Vzz_1e21_V_per_m2": 3.69, "asymmetry": 0.56, "Vzz_axis": "at 79° to its shortest bond (to Mn)", "isotope": "55Mn", "quadrupole_coupling_size_MHz": 29.4, "highest_NQR_line_MHz": 8.37}, "Mn5": {"Vzz_1e21_V_per_m2": 2.43, "asymmetry": 0.74, "Vzz_axis": "at 65° to its shortest bond (to Mn)", "isotope": "55Mn", "quadrupole_coupling_size_MHz": 19.4, "highest_NQR_line_MHz": 5.35}}}, "ground_state": {"method": "r²SCAN", "program": "dft", "energy_above_hull_meV_per_atom": 82, "magnetic_order": "ferrimagnetic"}, "notes_on_the_results": {"notes": ["By Löwdin's projections, Mn1's d orbitals hold 5.65 electrons, and dxy + dx²−y² − (dxz + dyz)/2 − dz² is −0.04, with z along the axis of Vzz; Mn2's d orbitals hold 5.63 electrons, and dxy + dx²−y² − (dxz + dyz)/2 − dz² is −0.02, with z along the axis of Vzz; Mn4's d orbitals hold 5.58 electrons, and dxy + dx²−y² − (dxz + dyz)/2 − dz² is +0.09, with z along the axis of Vzz. These counts move charge from anions to cations, so they compare only between sites with like neighbours, and to about 0.03 electron. A positive imbalance makes Vzz more positive, but uneven p orbitals, which aren't counted, often outweigh it.", "At Y and Cr, a coarser mesh of k-points may change the gradient by up to a quarter, or by 0.04 × 10²¹ V/m² where it is small.", "The remaining notes are on the crystal's structure and ground state.", "A non-collinear magnetic order, of which none was calculated, is likely to be lower."]}, "run_times": {"this_property": ["r²SCAN single point with electric field gradients, 2 runs (26 atoms, spin-polarised): 1.7 min (128 k-points) and 3.1 min (256 k-points) on 16 vCPUs (Intel Xeon).", "r²SCAN single point (26 atoms, 240 k-points, spin-polarised): 3.9 min on 16 vCPUs (Intel Xeon).", "Together these used 2.3 vCPU-hours."]}}